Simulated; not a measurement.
{"formula": "AuTcBr6", "space_group": "C2/m", "property": "refractive index and optical absorption", "method": {"name": "r²SCAN+rVV10 by independent particles, moved to HSE06's gap, without excitons, local fields, phonons or spin–orbit coupling", "program": "dft", "known_error": "We have no test on magnets, and in our tests on 54 other crystals with direct gaps over 1.2 eV, it missed the refractive index measured below the gap by 3% on average."}, "notes": ["Spin–orbit coupling, which is left out, may change the gap and this spectrum.", "The onsets share the error of HSE06's gap. In our one test on a magnet of a 4d or 5d metal HSE06's gap was about 2 eV wider than the measured one, and in 44 magnetic insulators of 3d metals it missed by 0.7 eV on average.", "The remaining notes are on the crystal's structure and ground state.", "Without a U, the gap in r²SCAN+rVV10 of a compound with moments on an open d shell can be several times too narrow.", "r²SCAN+rVV10 can choose the wrong magnetic order, or give one to a crystal that really has none."], "caution": "The crystal's structure or ground state is in some doubt; see the notes after the results.", "values": {"refractive_index_at_long_wavelengths": 2.79, "electronic_permittivity": 7.78, "refractive_index_at_589_nm": 2.43, "refractive_index_at_589_nm_by_polarisation": {"at 9° from c": 1.88, "along b": 2.3, "nearly perpendicular to the bc plane": 3.01}, "birefringence_at_long_wavelengths": 0.745, "birefringence_at_589_nm": 1.133, "abbe_number": null, "onset_of_direct_absorption_at_1_per_μm_eV": 1.31, "onset_above_band_gap_eV": 0.07, "onset_of_direct_absorption_at_10_per_μm_eV": 1.35, "direct_absorption_at_589_nm_per_μm": 7.8, "efficiency_of_an_ideal_solar_cell_0.5_μm_thick_by_direct_absorption_percent": 30.9}, "structure": {"cell": {"a": 6.777, "b": 10.919, "c": 7.313, "beta": 122.96}, "sites": [["Au", "2a", 0, 0, 0], ["Tc", "2c", 0, 0, 0.5], ["Br", "4i", 0.4342, 0, 0.7158], ["Br", "8j", -0.0023, 0.1647, 0.253]], "relaxed_in": "r²SCAN+rVV10", "starting_structure": "a calculated one from the Alexandria database"}, "ground_state": {"method": "r²SCAN+rVV10", "program": "dft", "energy_above_hull_meV_per_atom": 43, "magnetic_order": "antiferromagnetic"}, "notes_on_the_results": {"notes": ["Every transition is moved up by 0.77 eV, which makes the least direct gap 1.31 eV, as in HSE06. The band gap in HSE06 is 1.24 eV, and without phonons nothing is absorbed between the two.", "The transition across r²SCAN+rVV10's least direct gap is weak: its Kane energy 2|p|²/m is 0.32 eV, as a mean over polarisations. Several states lie at each end, and the Kane energy is summed over those at one end. The first transition at that point whose mean Kane energy is 1 eV or more lies 2.62 eV higher. But absorption is strong just above that gap, so the transition across the least direct gap doesn't describe the edge.", "Some polarisation reaches 1 per μm at 1.31 eV, and at 1.97 eV all of them do, a spread of 0.66 eV. The first polarisation lies at 5° from c and the last at 13° from a, 74° apart.", "Up to 8 eV, the mean ε₂, smoothed by 0.1 eV, has peaks of 11 at 1.4 eV, 4.7 at 2.5 eV and 7.6 at 3.9 eV.", "Light of 589 nm lies above the direct gap, so the index there is the real part of a complex one, which we haven't tested and which can change fast with the wavelength. The mean index doesn't rise from 656 nm to 486, where it is 2.60 and 2.25, so it has no Abbe number.", "Sunlight (AM1.5G) offers 38.1 mA/cm² above the band gap of 1.24 eV, of which a film 500 nm thick on a mirror, with no reflection at its front, absorbs 35.6 by direct transitions. With only the radiative loss of a perfect absorber with that gap, a film's efficiency would be 30.9%. That is as uncertain as the absorption near the edge.", "The shift exceeds the gap that it corrects, so the strength of the absorption near the edge is uncertain. Where that absorption is strong, the index is uncertain too, even at long wavelengths. In a magnet one shift for all transitions is crude, and those within an ion's own shell, which colour many such crystals, are missing. Its magnetic order, with its orbitals, has less symmetry than the given structure, and so adds to any difference between polarisations. Domains, or warmth, would average that part out. Local fields would lower the index and the absorption most for light polarised perpendicular to its chains. If p, d or f levels of Au form a band edge, spin–orbit coupling mixes them, which can brighten a weak or forbidden transition, though not one that parity forbids, and can shrink the spread between polarisations.", "The remaining notes are on the crystal's structure and ground state.", "In its magnetic order, a distortion shifts atoms by up to 0.01 Å, which is averaged out in the structure that is given."]}, "run_times": {"this_property": ["HSE06 single point with band energies (32 atoms, 12 k-points, bands at 7 k-points, spin-polarised): 3.6 min on 32 vCPUs (Intel Xeon).", "r²SCAN+rVV10 single point with independent-particle optics (32 atoms, 48 k-points, 332 bands, k·p interpolation between the k-points, spin-polarised): 7.1 min on 16 vCPUs (Intel Xeon).", "r²SCAN+rVV10 single point with independent-particle optics (32 atoms, 48 k-points, 1 k-point for the optics, 69 empty bands, spin-polarised): 4.1 min on 16 vCPUs (Intel Xeon).", "Together these used 4.9 vCPU-hours."]}}